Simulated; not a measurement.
{"formula": "W2MoNiB3", "space_group": "Cmcm", "property": "Bader charges", "method": {"name": "r²SCAN, with Bader's analysis of the density", "program": "our DFT code", "known_error": "In our tests on over 100 crystals, our DFT code's and VASP's mean charges of an element differed by 0.01 e in the median, and by about 0.3 e at most, in perchlorates, where our DFT code's match a calculation with all the electrons."}, "notes": ["Sites are numbered by element in the order of the structure's list, and are given only where an element's atoms differ by 0.05 e or more.", "A Bader charge is not an oxidation state: in a salt it's usually smaller, and in an alloy it also counts how the atoms share the space.", "Our own script averages the atoms' charges, and gives any maximum of the density on a bond between two like atoms of a non-metal or metalloid to those atoms.", "Electrons between the atoms, as in an electride, count as an atom's unless the density has a maximum there.", "The values leave out spin–orbit coupling."], "values": {"mean_charges_e": {"W": 0.88, "Mo": 0.83, "Ni": -0.28, "B": -0.77}, "charges_of_unlike_sites_e": {"B1": -0.87, "B2": -0.71}, "mean_basin_volumes_Å3": {"W": 12.9, "Mo": 12.0, "Ni": 9.9, "B": 8.0}}, "structure": {"cell": {"a": 3.189, "b": 8.395, "c": 10.723}, "sites": [["W", "8f", 0, 0.2877, 0.1079], ["Mo", "4c", 0, 0.0011, 0.25], ["Ni", "4a", 0, 0, 0], ["B", "4c", 0, 0.7081, 0.25], ["B", "8f", 0, 0.4122, 0.6035]], "relaxed_in": "r²SCAN", "starting_structure": "a calculated one, made by putting other elements into a structure from the Materials Project or the Crystallography Open Database and relaxing it with the learned potential PET-OMat"}, "ground_state": {"method": "r²SCAN", "program": "our DFT code", "energy_above_hull_meV_per_atom": 8, "magnetic_order": "none"}, "run_times": {"this_property": ["Our DFT code, r²SCAN single point with Bader charges (14 atoms, 648 k-points): 19 s on 16 vCPUs (AMD EPYC)."]}}